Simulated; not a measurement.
{"material": "amorphous SiO₂/largely crystalline HfO₂ with an oxide layer of 75% Ge and 25% Ca", "family": "dipole layers between amorphous silica and largely crystalline hafnia", "design": {"dopant": "Ge", "codopant": "Ca", "share": 25}, "added_cations_1e14_per_cm2": {"Ca": 1.81, "Ge": 5.44}, "method": "Learned potentials made this structure. NEP89 quenched the two films, and PET-MAD relaxed them, and then, with every mass set to 25 u, melted the middle of the stack at 5000 K, held it at 3200 K for 4.5 ps, cooled it to 1400 K in 9 ps and then to 100 K, and relaxed it. r²SCAN at 500 eV (PAW, Γ point, dipole correction) then relaxed it for up to 12 steps, towards 0.12 eV/Å. Atoms tagged 0 stayed where the potentials put them, and those tagged 2 moved as one body. The undoped stacks' and crystalline oxides' values were calculated beforehand in the DFT code, with the same PAW files. A threshold shift is the vacuum step of a blank, which is the same stack with a layer of HfO₂, less this stack's.", "check_against_measurements": "This method missed its check: for six elements, differences between mean shifts were 0.32 V off, where 0.25 was allowed and predicting no change gives 0.44. That supports a large change's direction, and not its size. The other quantities are unchecked. No measured shift was compared for Ca. No measured shift was compared for Ge.", "limits": "There is no silicon channel, gate metal or fixed charge, and the layer was put at the interface by hand. The potentials have no explicit long-range electrostatics. PET-MAD's energies favour large dipoles more than r²SCAN's do, so it probably exaggerates differences between layers. The slab's free faces can set its gap. The melt's height is fixed by an assumed volume for each oxide, which the added thickness mostly repeats.", "note": "This is one small glass. Its step scatters from glass to glass by 0.6 to 1.2 V, depending on the layer, so only the mean of many is a prediction. A state's shares are as the DFT code divides it among the atoms, and another division would give other shares.", "zero_of_the_shifts": "The blank only adds HfO₂ to HfO₂, which should shift nothing, yet its vacuum step lies 0.26 ± 0.05 V from that of the stack with no layer, for an unknown cause. So the zero of these shifts is unsure by about that much, and those from the blank were mostly more negative than the measured ones. This layer's mean shift is negative from the blank and positive from the stack with no layer, so the calculation doesn't show which way it moves a threshold.", "threshold_shift_of_all_cells_V": {"mean": -0.26, "standard_error": 0.087, "cells": 128, "mean_from_the_stack_with_no_layer": 0.005}, "r2SCAN": {"vacuum_step_hafnia_less_silica_eV": -0.673, "slab_gap_eV": 3.781, "highest_filled_state_shares": {"O": 0.94, "Si": 0.0, "Hf": 0.06, "Ca": 0.0, "Ge": 0.0}, "lowest_empty_state_shares": {"O": 0.6, "Si": 0.05, "Hf": 0.1, "Ca": 0.03, "Ge": 0.23}, "threshold_shift_V": -0.622, "largest_force_left_eV_per_angstrom": 0.091, "dopants": {"Ca": {"effective_coordination_number": 4.56, "oxygen_bond_angstrom": 2.33, "share_of_its_oxygens_on_Si": 0.12, "share_of_its_oxygens_on_Hf": 0.38}, "Ge": {"effective_coordination_number": 4.02, "oxygen_bond_angstrom": 1.765, "share_of_its_oxygens_on_Si": 0.26, "share_of_its_oxygens_on_Hf": 0.61}}, "Si_O_Si_bridges": 41, "oxygens_on_one_Si": 14, "O_O_bonds": 0}, "structure_from_the_learned_potentials": {"cell_angstrom": [10.5, 10.5, 29.0], "elements": "O O Si O O O O Si O O O Si O O O Si O Si Si O O O O O O O Si O Si Si O O O Si O O Si O Si O Si O O O O Si O O Si O Si O O O O Si O O Si O O Si Si O O Si Si O Si Si O O O O Hf O O O O O O O O O Hf Hf O Hf Hf O O Hf O Hf O O O Hf O Hf Hf O O O O O O Hf Hf O O O Hf Hf O O Hf O Hf O O Hf O O O Hf O O O O Hf Hf O Hf O O O Hf O O O O Hf Hf O O Ca Ge Ge Ca O O Ge O O O O O O Ge O Ge O O Ge O", "tags": "1000100110000110010010110010011010101111100110011111001110000100111100112212111222122212111221121121212122212211121212112222122111122211211121211111111111111111111111", "positions_angstrom": [[6.411, 9.047, 9.931], [10.329, 9.98, 5.489], [3.38, 1.358, 6.192], [6.757, 5.049, 8.386], [1.958, 8.246, 12.152], [6.169, 8.656, 5.688], [4.841, 9.188, 7.871], [0.941, 9.412, 11.667], [3.51, 5.4, 12.277], [3.032, 5.545, 5.263], [8.821, 7.913, 5.564], [7.364, 7.682, 6.232], [7.902, 3.769, 6.417], [8.477, 7.458, 10.181], [3.395, 1.842, 10.446], [0.332, 0.782, 6.307], [10.494, 8.426, 7.597], [4.32, 2.046, 9.116], [10.331, 9.633, 8.686], [9.469, 2.91, 8.413], [0.313, 4.727, 12.737], [4.723, 3.605, 9.013], [6.799, 3.272, 10.59], [5.533, 0.946, 9.232], [10.488, 4.592, 6.708], [1.016, 7.548, 5.298], [10.037, 3.746, 9.689], [3.54, 8.05, 5.926], [9.413, 3.357, 6.852], [5.119, 5.486, 12.257], [4.31, 0.643, 12.59], [0.295, 0.471, 7.91], [10.299, 2.782, 10.997], [10.304, 8.426, 5.967], [0.642, 9.407, 10.06], [1.853, 0.997, 5.871], [9.372, 6.373, 10.932], [5.609, 6.768, 13.116], [3.355, 0.44, 11.275], [10.438, 2.415, 13.779], [9.929, 2.866, 15.322], [9.912, 2.078, 5.985], [6.963, 6.157, 5.928], [9.05, 4.925, 10.225], [0.912, 4.464, 9.171], [3.625, 4.202, 6.03], [1.872, 6.428, 7.429], [1.865, 0.28, 11.881], [7.772, 8.521, 9.244], [5.604, 5.58, 10.696], [6.012, 4.39, 9.664], [8.934, 6.515, 12.493], [3.558, 1.579, 7.799], [3.666, 2.724, 5.34], [6.832, 1.597, 12.757], [5.172, 9.849, 9.301], [10.079, 9.416, 12.555], [4.324, 0.111, 5.725], [2.386, 6.914, 5.945], [5.187, 4.408, 6.397], [7.48, 7.823, 7.831], [6.276, 7.88, 14.073], [4.714, 9.126, 6.269], [2.556, 3.998, 7.253], [8.296, 8.416, 17.663], [10.006, 3.343, 12.501], [6.942, 3.133, 12.214], [2.776, 8.785, 15.365], [6.7, 4.818, 6.774], [1.29, 4.928, 7.665], [0.452, 6.601, 10.789], [8.753, 9.789, 9.034], [6.447, 5.722, 23.672], [1.197, 8.476, 21.912], [9.318, 9.286, 14.398], [1.188, 5.748, 21.72], [5.131, 0.533, 15.01], [7.724, 7.437, 14.734], [7.997, 5.686, 17.712], [4.7, 8.478, 21.9], [4.699, 0.503, 21.715], [6.447, 0.472, 23.668], [5.559, 7.122, 18.519], [2.944, 5.723, 23.666], [9.949, 9.596, 22.209], [8.195, 1.759, 23.305], [4.522, 4.292, 17.988], [8.196, 7.008, 23.302], [1.336, 0.226, 19.52], [9.825, 4.473, 15.373], [3.044, 6.099, 16.384], [4.697, 1.761, 23.298], [4.695, 3.226, 21.909], [4.674, 8.848, 19.343], [1.164, 4.865, 18.155], [9.946, 8.161, 23.737], [9.686, 6.826, 19.714], [8.418, 1.177, 19.384], [6.444, 8.163, 23.724], [4.564, 5.529, 19.546], [4.696, 7.013, 23.293], [1.202, 10.075, 17.66], [6.444, 2.913, 23.733], [3.169, 7.054, 19.556], [1.192, 3.224, 21.909], [9.944, 5.719, 23.672], [8.202, 8.473, 21.912], [8.294, 4.991, 19.503], [9.942, 4.343, 22.202], [9.943, 2.911, 23.73], [7.782, 10.334, 15.14], [10.112, 7.718, 15.391], [9.7, 6.052, 14.256], [2.943, 4.344, 22.202], [9.988, 9.594, 19.849], [2.95, 8.162, 23.723], [1.643, 7.378, 16.056], [9.95, 0.47, 23.681], [6.894, 7.064, 16.953], [2.771, 4.482, 20.123], [2.944, 2.912, 23.729], [2.95, 9.595, 22.198], [8.202, 0.497, 21.724], [4.698, 5.748, 21.716], [10.182, 4.429, 20.161], [1.195, 1.759, 23.301], [2.951, 0.471, 23.666], [0.218, 10.403, 15.084], [6.655, 1.208, 17.715], [6.299, 9.609, 20.054], [1.227, 3.299, 19.333], [6.446, 4.344, 22.203], [8.193, 3.219, 21.909], [1.193, 7.01, 23.301], [4.022, 3.428, 15.536], [10.4, 1.736, 19.674], [8.194, 5.747, 21.72], [1.246, 6.237, 19.561], [6.377, 4.79, 20.114], [2.954, 9.682, 20.092], [1.192, 0.501, 21.72], [2.45, 1.794, 18.855], [6.453, 9.596, 22.198], [1.74, 6.299, 12.279], [8.408, 3.635, 12.692], [5.772, 4.086, 12.842], [3.18, 2.135, 14.113], [4.342, 4.921, 16.324], [9.672, 8.249, 18.68], [4.462, 1.954, 17.506], [3.898, 9.743, 10.326], [8.44, 2.361, 15.637], [5.88, 0.311, 13.428], [0.765, 7.622, 17.971], [4.469, 9.782, 17.581], [9.149, 0.55, 17.643], [1.249, 6.436, 14.228], [6.491, 9.211, 13.094], [0.612, 2.316, 16.326], [4.175, 9.706, 15.859], [5.813, 5.726, 15.9], [1.19, 0.627, 16.316], [2.897, 0.812, 15.903], [5.46, 8.38, 15.417], [7.873, 0.939, 16.512], [8.148, 3.032, 19.108]]}, "structure_after_r2SCAN": {"cell_angstrom": [10.5, 10.5, 29.0], "elements": "O O Si O O O O Si O O O Si O O O Si O Si Si O O O O O O O Si O Si Si O O O Si O O Si O Si O Si O O O O Si O O Si O Si O O O O Si O O Si O O Si Si O O Si Si O Si Si O O O O Hf O O O O O O O O O Hf Hf O Hf Hf O O Hf O Hf O O O Hf O Hf Hf O O O O O O Hf Hf O O O Hf Hf O O Hf O Hf O O Hf O O O Hf O O O O Hf Hf O Hf O O O Hf O O O O Hf Hf O O Ca Ge Ge Ca O O Ge O O O O O O Ge O Ge O O Ge O", "tags": "1000100110000110010010110010011010101111100110011111001110000100111100112212111222122212111221121121212122212211121212112222122111122211211121211111111111111111111111", "positions_angstrom": [[6.407, 9.064, 9.922], [10.329, 9.98, 5.489], [3.38, 1.358, 6.192], [6.757, 5.049, 8.386], [1.993, 8.251, 12.108], [6.169, 8.656, 5.688], [4.841, 9.188, 7.871], [0.958, 9.407, 11.641], [3.445, 5.312, 12.197], [3.032, 5.545, 5.263], [8.821, 7.913, 5.564], [7.364, 7.682, 6.232], [7.902, 3.769, 6.417], [8.457, 7.461, 10.136], [3.37, 1.844, 10.435], [0.332, 0.782, 6.307], [10.494, 8.426, 7.597], [4.31, 2.051, 9.12], [10.331, 9.633, 8.686], [9.469, 2.91, 8.413], [0.249, 4.797, 12.656], [4.723, 3.605, 9.013], [6.81, 3.299, 10.562], [5.525, 0.954, 9.234], [10.488, 4.592, 6.708], [1.016, 7.548, 5.298], [10.047, 3.746, 9.68], [3.54, 8.05, 5.926], [9.413, 3.357, 6.852], [5.05, 5.476, 12.182], [4.312, 0.69, 12.569], [0.295, 0.471, 7.91], [10.32, 2.792, 10.994], [10.304, 8.426, 5.967], [0.664, 9.41, 10.038], [1.853, 0.997, 5.871], [9.33, 6.372, 10.889], [5.465, 6.808, 12.98], [3.372, 0.441, 11.279], [10.504, 2.55, 13.799], [9.815, 2.993, 15.28], [9.912, 2.078, 5.985], [6.963, 6.157, 5.928], [9.047, 4.922, 10.178], [0.923, 4.469, 9.174], [3.625, 4.202, 6.03], [1.872, 6.428, 7.429], [1.862, 0.286, 11.877], [7.761, 8.544, 9.231], [5.544, 5.596, 10.632], [6.002, 4.396, 9.649], [8.785, 6.486, 12.413], [3.558, 1.579, 7.799], [3.666, 2.724, 5.34], [6.779, 1.639, 12.703], [5.164, 9.857, 9.301], [10.072, 9.375, 12.498], [4.324, 0.111, 5.725], [2.386, 6.914, 5.945], [5.187, 4.408, 6.397], [7.48, 7.823, 7.831], [6.121, 7.937, 13.905], [4.714, 9.126, 6.269], [2.556, 3.998, 7.253], [8.193, 8.432, 17.375], [9.993, 3.389, 12.477], [6.924, 3.158, 12.188], [2.535, 8.854, 15.249], [6.7, 4.818, 6.774], [1.29, 4.928, 7.665], [0.404, 6.653, 10.778], [8.755, 9.802, 9.03], [6.3, 5.7, 23.357], [1.05, 8.454, 21.597], [9.148, 9.343, 14.259], [1.042, 5.726, 21.405], [4.944, 0.578, 14.981], [7.588, 7.573, 14.585], [7.891, 5.713, 17.444], [4.554, 8.456, 21.585], [4.553, 0.48, 21.4], [6.301, 0.45, 23.353], [5.413, 7.105, 18.253], [2.798, 5.701, 23.351], [9.803, 9.574, 21.894], [8.049, 1.736, 22.99], [4.416, 4.28, 17.65], [8.049, 6.985, 22.987], [1.237, 0.317, 19.273], [9.707, 4.589, 15.318], [3.121, 6.233, 16.134], [4.55, 1.738, 22.984], [4.549, 3.204, 21.594], [4.516, 8.816, 19.104], [1.033, 5.112, 17.679], [9.8, 8.138, 23.422], [9.522, 6.861, 19.459], [8.314, 1.225, 19.152], [6.298, 8.141, 23.409], [4.4, 5.49, 19.232], [4.55, 6.99, 22.978], [0.983, 10.136, 17.441], [6.298, 2.891, 23.418], [3.046, 7.048, 19.301], [1.046, 3.201, 21.594], [9.797, 5.696, 23.357], [8.056, 8.45, 21.596], [8.16, 5.016, 19.225], [9.796, 4.32, 21.887], [9.797, 2.889, 23.414], [7.498, 10.516, 14.815], [10.037, 7.829, 15.205], [9.617, 6.122, 14.148], [2.797, 4.322, 21.887], [9.83, 9.659, 19.599], [2.804, 8.14, 23.408], [1.555, 7.339, 15.972], [9.804, 0.448, 23.366], [6.769, 7.084, 16.736], [2.536, 4.479, 19.723], [2.798, 2.89, 23.414], [2.803, 9.573, 21.883], [8.056, 0.475, 21.409], [4.551, 5.725, 21.401], [10.128, 4.46, 19.776], [1.048, 1.737, 22.986], [2.805, 0.449, 23.351], [-0.14, 10.641, 14.957], [6.433, 1.321, 17.459], [6.167, 9.564, 19.759], [0.992, 3.365, 18.639], [6.3, 4.322, 21.888], [8.047, 3.197, 21.594], [1.047, 6.987, 22.986], [3.848, 3.52, 15.165], [10.274, 1.793, 19.329], [8.048, 5.725, 21.405], [1.102, 6.249, 19.32], [6.232, 4.765, 19.8], [2.798, 9.682, 19.802], [1.046, 0.478, 21.405], [2.314, 1.86, 18.545], [6.307, 9.573, 21.883], [1.727, 6.312, 12.225], [8.401, 3.624, 12.673], [5.777, 4.141, 12.793], [2.909, 2.208, 13.806], [4.304, 4.949, 15.998], [9.54, 8.304, 18.447], [4.273, 1.971, 17.162], [3.881, 9.748, 10.305], [8.32, 2.459, 15.449], [5.909, 0.365, 13.507], [0.669, 7.74, 17.824], [4.245, 9.817, 17.387], [8.904, 0.537, 17.379], [1.171, 6.452, 14.14], [6.309, 9.252, 12.934], [0.397, 2.453, 16.425], [3.994, 9.7, 15.674], [5.808, 5.71, 15.6], [0.978, 0.722, 16.144], [2.617, 0.942, 15.616], [5.261, 8.402, 15.23], [7.653, 1.056, 16.286], [8.072, 3.072, 18.782]]}, "run_times": ["melt and quench of 2 cells with the learned potential PET-MAD, 64 runs (166 atoms): 2,285 to 4,811 s each on 4 vCPUs (AMD EPYC, Intel Xeon).", "r²SCAN relaxation, 128 runs (166 atoms): 95 to 694 s each on 16 vCPUs (AMD EPYC, Intel Xeon).", "HSE06 single point, 4 runs (166 atoms): 393 to 558 s each on 16 vCPUs (AMD EPYC)."]}